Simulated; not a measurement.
{"formula": "Co3Zn5", "space_group": "Cmmm", "property": "orbital make-up of the electronic states", "method": {"name": "r²SCAN, with Löwdin's projections of the states", "program": "our DFT code", "known_error": "In our tests on 61 crystals, our DFT code and VASP agreed within 0.05 eV on a centre and 1 point on a share nine times in ten, but another choice of orbitals often changes a share by 10 to 60% of itself, and typically moves a centre by 0.1 eV, or by 0.3 for an early metal's d and 0.7 for a metal's p."}, "notes": ["Our DFT code projects the states on free atoms' orbitals, made orthogonal by Löwdin's method, and our own script averages over energy, so counts and shares are approximate.", "A shell's centre is the mean energy of the middle 80% of its filled states, over all its element's atoms, and its marks are the means around their 10% and 90% points. Its count includes its share of the bonds, so a formally empty shell has one too.", "In our tests against measurement (in arXiv:1505.05245 and arXiv:2007.11150), r²SCAN put the d states of Zn and Cd 1.6 to 3.2 eV too high.", "Energies are from the Fermi level, and states are counted down to −12 eV, or −17 for Zn 3d. A shell may have gaps between its marks, so its centre is a mean and needn't be a level. Weight in a distant band can pull a mark far out, and the centre too.", "Densities of states are of both spins, and are converged to about 5%, except beside narrow peaks and in dips. Those at the Fermi level are averaged over about 0.1 eV, so beside a steep edge they take in its tail.", "The remaining notes are on the crystal's structure and ground state.", "r²SCAN puts the magnetic metals Cr, Fe and Co too low in energy beside many of their compounds, so one that has been made can seem unstable, most of all where that element is among its competing phases.", "r²SCAN can give a metal moments that are too large, or that the real one lacks, and can choose the wrong order."], "caution": "Some of these results are doubtful; see the notes after them.", "structure": {"cell": {"a": 7.292, "b": 7.396, "c": 3.704}, "sites": [["Co", "2a", 0, 0, 0], ["Co", "4j", 0, 0.2541, 0.5], ["Zn", "2b", 0.5, 0, 0], ["Zn", "4e", 0.25, 0.25, 0], ["Zn", "4h", 0.2384, 0, 0.5]], "relaxed_in": "r²SCAN", "starting_structure": "a calculated one from the Alexandria database"}, "values": {"filled_shells": {"Co 3d": {"electrons_per_atom": 8.0, "centre_eV": -2.42, "lower_mark_eV": -4.2, "upper_mark_eV": -0.8}, "Zn 3d": {"electrons_per_atom": 10.0, "centre_eV": -7.82, "lower_mark_eV": -8.5, "upper_mark_eV": -7.2}}, "states_at_the_fermi_level_per_eV_per_atom": 0.29, "mean_states_per_eV_per_atom_in_ranges_from_the_fermi_level": {"−1.5 to 0 eV": 0.57, "−0.3 to 0 eV": 0.36, "0 to 0.3 eV": 0.36, "0 to 1.5 eV": 0.54}, "shares_at_the_fermi_level_percent": {"Co 3d": 48, "Zn 3d": 2, "the rest": 50}, "states_at_the_fermi_level_per_eV_per_atom_of_its_element": {"Co 3d": 0.37, "Zn 3d": 0.008}}, "ground_state": {"method": "r²SCAN", "program": "our DFT code", "energy_above_hull_meV_per_atom": 65, "magnetic_order": "ferromagnetic"}, "notes_on_the_results": {"notes": ["Within 1.5 eV of the Fermi level the density of states, per eV and atom and averaged over about 0.1 eV, is highest (0.86) at +0.65 eV. It stays above half of that from +0.48 to +1.48 eV. Within 1.5 eV of the Fermi level it is lowest (0.29) at the Fermi level.", "The rest of the states lies in shells that aren't named, such as most elements' outer s, or in no orbital, as between the atoms. At the Fermi level it is so large that the named shells are a poor description. Most metals' empty p shells aren't projected on, so their neighbours' counts and shares take in part of that weight."]}, "run_times": {"this_property": ["Our DFT code, r²SCAN single point with density of states (8 atoms, 490 k-points, 3,042-point k-mesh for the density of states, spin-polarised): 51 s on 16 vCPUs (AMD EPYC)."]}}